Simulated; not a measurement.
{"formula": "TiRuC", "space_group": "P-62m", "property": "electric field gradients and quadrupole couplings", "method": {"name": "r²SCAN", "program": "dft", "known_error": "In our tests on 74 crystals, none a known magnet or with a U, 83 quadrupole couplings lay typically 10% from the measured ones, but small ones can be far off, and in four salts with nearly degenerate d orbitals Fe's Mössbauer splittings were mostly 1.6 to 3 times too large."}, "notes": ["The gradients are for atoms at rest. Vzz is the tensor's principal value of largest size. A coupling is the size of eQVzz/h, for the isotope's tabulated quadrupole moment Q (Stone, IAEA, INDC(NDS)-0833, 2021). A site's number counts its element's sites in the structure's order.", "The gradients are those of the magnetic state, whose order, uneven filling of the orbitals or slight distortion can give a site a gradient or an asymmetry that the structure's symmetry forbids. Where it makes a site's atoms differ, the largest is given. An NQR line leaves out the hyperfine field of that order, which would split it."], "caution": "Some of these results are doubtful; see the notes after them.", "values": {"sites": {"Ti": {"Vzz_1e21_V_per_m2": -1.74, "asymmetry": 0.62, "Vzz_axis": "at right angles to c (towards a neighbouring C)", "isotope": "49Ti", "quadrupole_coupling_size_MHz": 10.4, "highest_NQR_line_MHz": 2.13}, "Ru": {"Vzz_1e21_V_per_m2": 3.37, "asymmetry": 0.05, "isotope": "101Ru", "quadrupole_coupling_size_MHz": 37.5, "highest_NQR_line_MHz": 11.2}, "C1": {"Vzz_1e21_V_per_m2": -1.03, "asymmetry": 0.0}, "C2": {"Vzz_1e21_V_per_m2": -1.49, "asymmetry": 0.0}}}, "structure": {"cell": {"a": 6.038, "c": 3.13}, "sites": [["Ti", "3f", 0.4131, 0, 0], ["Ru", "3g", 0.7523, 0, 0.5], ["C", "1a", 0, 0, 0], ["C", "2d", "1/3", "2/3", 0.5]], "relaxed_in": "r²SCAN", "starting_structure": "a guess, made by putting other elements into a known structure and scaling its cell"}, "ground_state": {"method": "r²SCAN", "program": "dft", "energy_above_hull_meV_per_atom": 328, "magnetic_order": "ferromagnetic", "kind_of_order_is_decided_in_this_method": false}, "notes_on_the_results": {"notes": ["At Ru, C1 and C2, a coarser mesh of k-points may change the gradient by up to a quarter, or by 0.04 × 10²¹ V/m² where it is small.", "The remaining notes are on the crystal's structure and ground state.", "The magnetic order is undecided, since the lowest states are too close to rank with confidence. DFT often gives a metal weak moments that the real one lacks, so this one's may not be real."]}, "run_times": {"this_property": ["r²SCAN single point with electric field gradients, 2 runs (9 atoms, spin-polarised): 42 s (2,420 k-points) and 70 s (5,096 k-points) on 16 vCPUs (AMD EPYC)."]}}